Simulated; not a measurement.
{"formula": "Cu2MnTe3", "space_group": "P2_1/m", "property": "band gap", "method": {"name": "HSE06, without phonons or spin–orbit coupling", "program": "dft", "known_error": "In our tests HSE06 left no gap in two magnets that are measured to have one of about 1 eV or more."}, "notes": ["The calculation keeps the crystal's symmetry, so it could miss a gap that needs orbitals or charges to order, or atoms to pair.", "The remaining notes are on the crystal's structure and ground state.", "r²SCAN+rVV10 can give a metal moments that are too large, or that the real one lacks, and can choose the wrong order."], "structure": {"cell": {"a": 7.477, "b": 3.785, "c": 10.224, "beta": 103.55}, "sites": [["Cu", "2e", 0.0438, 0.25, 0.4275], ["Cu", "2e", 0.5875, 0.25, 0.0809], ["Mn", "2e", 0.2211, 0.25, 0.7048], ["Te", "2e", 0.5827, 0.25, 0.8266], ["Te", "2e", 0.7176, 0.25, 0.4862], ["Te", "2e", 0.9426, 0.25, 0.1676]], "relaxed_in": "r²SCAN+rVV10", "starting_structure": "a calculated one from the Alexandria database"}, "values": {"band_gap_eV": 0.0}, "ground_state": {"method": "r²SCAN+rVV10", "program": "dft", "energy_above_hull_meV_per_atom": 15, "band_gap_eV": 0.0, "band_gap_with_spin_orbit_eV": 0.0, "magnetic_order": "ferromagnetic"}, "notes_on_the_results": {"notes": ["Neither spin has a gap at the Fermi level in HSE06."]}, "run_times": {"this_property": ["HSE06 single point with band energies (12 atoms, 70 k-points, bands at 13 k-points, spin-polarised): 12 min on 16 vCPUs (AMD EPYC).", "HSE06 single point with band energies (12 atoms, 70 k-points, bands at 13 k-points, spin-polarised): 5.3 min on 32 vCPUs (AMD EPYC).", "PBEsol+U single point, 2 runs (12 atoms, 12 k-points, spin-polarised): 9 to 11 s each on 4 vCPUs.", "PBEsol+U search for the lowest filling of the orbitals (12 atoms, 12 k-points, spin-polarised, light settings): 31 s on 4 vCPUs (Intel Xeon 6975P-C).", "Together these used 6.2 vCPU-hours."]}}